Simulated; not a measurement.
{"series": "OH* → H* + O* on CoSi(100)", "what_changes": "the layer that covers the face", "about": "These values are gathered from the members' own records, and the series may have further members that aren't given here. A pair of members is compared in the methods that have both. The methods disagree on it if two put it in opposite orders, each by more than any stated margin, and it's otherwise too close to tell if one is within that margin. Signs are counted likewise. A percentage is null where the mean size is within the margin. Agreement between methods doesn't show that they're right.", "quantities": [{"quantity": "the top above the reactants, in eV", "methods_and_checks": ["Plane-wave PAW DFT. rev-vdW-DF2 made the structures and vibrations, from starts that learned potentials proposed, and r²SCAN+rVV10, optB88-vdW and RPBE are single points on those structures. optB88-vdW is close kin to rev-vdW-DF2, so their agreement shows little. RPBE has no dispersion, so it binds large fragments too weakly, to the slab and to each other. A star marks what is adsorbed. Energies are electronic, with no zero-point energy unless they say so. PET-MAD ran with D3 dispersion. A covered cell keeps its whole layer, and no barrier to getting through that is counted. Against 15 barriers of small molecules on Ru, Rh, Ir and NiAl, derived from measurements (three are those of functionals that match molecular beams, one of them RPBE), the mean absolute error was 0.41 eV (46% of the mean size) in rev-vdW-DF2, 0.50 (55%) in r²SCAN+rVV10, 0.35 (39%) in optB88-vdW and 0.16 (18%) in RPBE. On average rev-vdW-DF2 put the 7 from the gas 0.56 eV (77%) too low, the 5 splittings on the surface 0.29 eV (31%) too low and the 3 recombinations 0.28 eV (22%) too high. In rev-vdW-DF2, 29 differences between them of over 0.2 eV (0.87 on average) were 58% off, and 86% had the right sign. So rev-vdW-DF2 missed our pass mark (0.2 eV and 25%, with differences under 50% off and 85% right in sign). RPBE met it. Trends between faces are barely tested. No measured case had a halogen, a precursor or a large ligand, or was on Mo or a silicide. That check is of clean faces. Among spectators only two values were checked, water's binding among O on Ru and CO's barrier to burning among O on Rh (with 0.44 of a layer, against the measured 0.5), and the mean absolute error was 0.18 eV (20% of the mean size) in rev-vdW-DF2, 0.33 (37%) in r²SCAN+rVV10, 0.18 (21%) in optB88-vdW and 0.27 (30%) in RPBE. These are too few for a pass."], "members": [{"member": "none", "rev-vdW-DF2": 1.15, "r²SCAN+rVV10": 1.23, "optB88-vdW": 1.2, "RPBE": 1.21}, {"member": "Si*, 18 in the cell, or 15.4 a nm²", "note": "Its own record lists doubts.", "rev-vdW-DF2": 1.19, "r²SCAN+rVV10": 1.02, "optB88-vdW": 1.22, "RPBE": 1.47}], "agreement": {"margin": 0.05, "all methods but RPBE": {"on_each_member's_sign": {"agree": 2, "disagree": 0}, "on_each_pair's_order": {"agree": 0, "disagree": 0, "too_close_to_tell": 1}}, "all methods": {"on_each_member's_sign": {"agree": 2, "disagree": 0}, "on_each_pair's_order": {"agree": 0, "disagree": 1}}, "r²SCAN+rVV10 against rev-vdW-DF2": {"on_each_member's_sign": {"agree": 2, "disagree": 0}, "on_each_pair's_order": {"agree": 0, "disagree": 0, "too_close_to_tell": 1}, "mean_difference": -0.045, "mean_absolute_difference_as_percent_of_the_mean_size": 10.7, "mean_absolute_difference_in_changes_between_members_as_percent_of_their_mean_size": null}, "optB88-vdW against rev-vdW-DF2": {"on_each_member's_sign": {"agree": 2, "disagree": 0}, "on_each_pair's_order": {"agree": 0, "disagree": 0, "too_close_to_tell": 1}, "mean_difference": 0.04, "mean_absolute_difference_as_percent_of_the_mean_size": 3.4, "mean_absolute_difference_in_changes_between_members_as_percent_of_their_mean_size": null}, "RPBE against rev-vdW-DF2": {"on_each_member's_sign": {"agree": 2, "disagree": 0}, "on_each_pair's_order": {"agree": 0, "disagree": 0, "too_close_to_tell": 1}, "mean_difference": 0.17, "mean_absolute_difference_as_percent_of_the_mean_size": 14.5, "mean_absolute_difference_in_changes_between_members_as_percent_of_their_mean_size": null}}}]}